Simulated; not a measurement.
{"formula": "Zn4SeS3", "space_group": "P-43m", "property": "a dopant's or impurity's charge states, levels and formation energy", "of": {"defect": "interstitial N"}, "series": ["Guests between the atoms in Zn4SeS3 (P-43m)", "N between the atoms in different crystals"], "results": {"r²SCAN": {"method": {"name": "r²SCAN supercell at one k-point, searched from several starting structures in PBEsol, corrected for its size, and set against HSE06's band edges, with the energies of the states that are stable or nearly so from a larger supercell of 96 atoms", "program": "VASP 6.6.1 for the supercells and the alignment of the band edges, and our DFT code for the host's permittivities, gap in HSE06 and competing phases, with our own scripts for the search, the relaxations and the size correction", "known_error": "As it's run here, against 10 measured levels of interstitials (all in Si or Ge), this method was 0.08 eV off on average, or 7% of the gap (18% at worst), where guessing mid-gap is 27% off. Any that it didn't find in the gap (2) count as at its edge. That passed our mark. The tests of the method as it's run here weren't blind: the calculation, and our rules for which values count, were refined after results on those cases had been seen, though nothing was fitted to them. Formation energies were checked only for 8 interstitial 3d metals in Si, and were 0.43 eV (16%) from measured ones on average, and mostly too low.", "formation_energies": "They are VASP's, all raised by 0.15 eV, which is our DFT code's difference from it on single points at a charge of 0, each with its own elements. That is because VASP's PAW files here are lighter."}, "values": {"host_band_gap_in_HSE06_eV": 3.03, "stable_charges": [1, 0, -1], "transition_levels": [{"charges": "+1/0", "above_valence_band_eV": 1.01, "below_conduction_band_eV": 2.02}, {"charges": "0/-1", "above_valence_band_eV": 2.09, "below_conduction_band_eV": 0.94}], "formation_energy_with_fermi_level_at_valence_band_top_eV": {"+3": 4.39, "+2": 3.75, "+1": 3.4, "0": 4.41, "-1": 6.5, "-2": 9.73, "-3": 12.66}, "formation_energy_with_fermi_level_in_mid_gap_eV": 4.41, "growth_for_these_energies": {"favours_the_defect": "most", "chemical_potentials_from_elements_at_0_K_eV": {"N": -1.03}, "in_equilibrium_with": ["N₂ gas at 1000 K and 1 bar"]}, "unpaired_electrons": {"+1": 2, "0": 1, "-1": 0}}, "bader_charges": {"method": "Bader's partition of r²SCAN's density in our DFT code, on VASP's structures and spins, in units of e. They are usually much smaller than formal charges.", "by_the_cell's_charge": {"+1": {"guest": -1.26, "nearest_neighbours": [{"element": "S", "count": 1, "mean_charge": 0.54, "in_the_perfect_crystal": -0.97}]}, "0": {"guest": -1.19, "nearest_neighbours": [{"element": "Zn", "count": 2, "mean_charge": 1.01, "in_the_perfect_crystal": 0.94}, {"element": "S", "count": 1, "mean_charge": 0.03, "in_the_perfect_crystal": -0.97}]}, "−1": {"guest": -1.42, "nearest_neighbours": [{"element": "Zn", "count": 2, "mean_charge": 1.0, "in_the_perfect_crystal": 0.94}, {"element": "S", "count": 1, "mean_charge": -0.15, "in_the_perfect_crystal": -0.97}]}}}, "second_code": {"method": "Our DFT code repeated the stable states in r²SCAN as single points on VASP's structures and spins, with its own PAW files and its own energies of the elements. It then searched each for a lower electronic state, with the spin free and the atoms held. The structures, the band edges, any change in a larger supercell and any hydrogen-like estimate are taken from the first calculation, so those aren't checked.", "levels_above_valence_band": {"(+1/0)": {"VASP_eV": 1.01, "dft_eV": 1.0, "difference_as_percent_of_the_gap": -0.4}, "(0/−1)": {"VASP_eV": 2.09, "dft_eV": 2.06, "difference_as_percent_of_the_gap": -1.2}}, "formation_energy_from_the_elements_in_mid_gap": {"VASP_eV": 3.23, "dft_eV": 3.38, "difference_as_percent": 4.6}, "search_by_charge": {"+1": "It found no state more than 0.05 eV lower.", "0": "It found no state more than 0.05 eV lower.", "−1": "It found no state more than 0.05 eV lower."}}, "g0w0": {"method": "Our DFT code ran G₀W₀ from r²SCAN, without spin–orbit coupling, on the host's own cell, with a k-mesh of 3×3×3, and on the defect's closed shells, with the supercell's 48 sites and one k-point. A closed shell's quasiparticle gives the level with the atoms held, and our own code corrects that for the cell's size, taking its charge as a point. VASP's energy of the relaxation that follows is added where an electron leaves, and subtracted where one arrives. A level that takes several electrons at once is the mean of its steps. These levels weren't converged in the cell's size or checked against measurements, and a d or f level can depend strongly on the functional from which G₀W₀ starts.", "host's_gap_eV": 3.4, "levels": {"(0/−1)": {"r²SCAN's_level_as_percent_of_HSE06's_gap": 69, "G₀W₀'s_level_above_its_valence_band_eV": 2.4, "as_percent_of_its_gap": 71, "steps": [{"from_charge": -1, "to_charge": 0, "G₀W₀'s_level_with_the_atoms_held_eV": 1.99, "r²SCAN's_relaxation_energy_eV": 0.36, "change_in_a_larger_supercell_eV": 0.05}]}}}}, "HSE06": {"method": {"name": "HSE06 supercell at one k-point, with the atoms relaxed from where r²SCAN left them after a search in PBEsol, and also from where the other hybrid did, and corrected for its size, with r²SCAN's changes of energy in a larger supercell of 96 atoms", "program": "Our DFT code, after the semilocal runs in VASP 6.6.1, with our own scripts for the search, the relaxations and the size correction", "known_error": "As it's run here, against 9 measured levels of interstitials (all in Si or Ge), this method was 0.13 eV off on average, or 12% of the gap (28% at worst), where guessing mid-gap is 26% off. Any that it didn't find in the gap (2) count as at its edge. That missed our pass mark, since it lacked over a fifth of the levels. It gave no value for 1 more. The tests of the method as it's run here weren't blind: the calculation, and our rules for which values count, were refined after results on those cases had been seen, though nothing was fitted to them."}, "values": {"host_band_gap_eV": 3.03, "stable_charges": [1, 0, -1], "transition_levels": [{"charges": "+1/0", "above_valence_band_eV": 0.95, "below_conduction_band_eV": 2.09}, {"charges": "0/-1", "above_valence_band_eV": 2.09, "below_conduction_band_eV": 0.95}], "capture_of_a_carrier": {"charge_before": 1, "captures": "electron", "zero_phonon_line_eV": 2.09, "relaxation_energy_eV": 0.67, "mean_phonon_energy_meV": 69, "huang_rhys_factor": null, "classical_barrier_to_nonradiative_capture_eV": 0.75, "emission_peak_if_radiative_eV": 1.42, "emission_width_at_300_K_eV": 0.54}}}, "DD-RSH-CAM": {"method": {"name": "DD-RSH-CAM supercell at one k-point, with the atoms relaxed from where r²SCAN left them after a search in PBEsol, and corrected for its size, with r²SCAN's changes of energy in a larger supercell of 96 atoms", "program": "Our DFT code, after the semilocal runs in VASP 6.6.1, with our own scripts for the search, the relaxations and the size correction", "known_error": "As it's run here, against 9 measured levels of interstitials (all in Si or Ge), this method was 0.23 eV off on average, or 20% of the gap (54% at worst), and mostly too high, where guessing mid-gap is 26% off. Any that it didn't find in the gap (2) count as at its edge. That missed our pass mark, since it lacked over a fifth of the levels. It gave no value for 1 more. The tests of the method as it's run here weren't blind: the calculation, and our rules for which values count, were refined after results on those cases had been seen, though nothing was fitted to them."}, "values": {"host_band_gap_eV": 3.71, "stable_charges": [1, 0, -1, -3], "further_charges_may_be_stable": true, "transition_levels": [{"charges": "+1/0", "above_valence_band_eV": 1.37, "below_conduction_band_eV": 2.34}, {"charges": "0/-1", "above_valence_band_eV": 2.66, "below_conduction_band_eV": 1.05}, {"charges": "-1/-3", "above_valence_band_eV": 3.59, "below_conduction_band_eV": 0.12}], "capture_of_a_carrier": {"charge_before": 1, "captures": "electron", "zero_phonon_line_eV": 2.34, "relaxation_energy_eV": 0.74, "mean_phonon_energy_meV": 72, "huang_rhys_factor": null, "classical_barrier_to_nonradiative_capture_eV": 0.86, "emission_peak_if_radiative_eV": 1.59, "emission_width_at_300_K_eV": 0.58}}}}, "formation_energy_from_the_elements_in_mid_gap": {"about": "The guest comes from its element at 0 K, and any atom that it replaces returns to its own, so no compound limits their chemical potentials. The Fermi level is in the middle of HSE06's gap, and each method has its own lowest charge there. The elements have r²SCAN's structures and magnetic orders in each method, but for weak moments and moves worth under 0.05 eV, and any change that r²SCAN found in a larger supercell is added in each. Unless it's noted otherwise, the r²SCAN and rev-vdW-DF2 values are VASP's, shifted by our DFT code's difference from it on single points in r²SCAN. The HSE06 value comes from the same code and supercells as its levels, with no dispersion forces. The rev-vdW-DF2 value comes from single points in VASP on r²SCAN's structures and spins, at each charge within 0.5 eV of the lowest in r²SCAN. HSE06's and rev-vdW-DF2's formation energies haven't been checked against measurements.", "r²SCAN": {"program": "VASP, shifted towards our DFT code", "charge": 0, "energy_eV": 3.38}, "HSE06": {"program": "our DFT code", "charge": 0, "energy_eV": 3.66, "by_charge_with_fermi_level_at_valence_band_top_eV": {"+1": 2.71, "0": 3.66, "−1": 5.74}}, "rev-vdW-DF2": {"program": "VASP, shifted towards our DFT code", "charge": 0, "energy_eV": 3.33}, "agreement": {"on_the_sign": "they agree", "spread_eV": 0.33, "spread_as_percent_of_the_mean_size": 10}}, "explaining_quantities": {"about": "These are for the first supercell, and the charges that came out stable, except those whose energy is only an estimate. Each functional relaxes from the last one's structure, and stops once it's predicted to gain under 8 meV more (16 in r²SCAN, after its first step), so distances may be a few hundredths of an Å off its own minimum, or still the last one's. One k-point can split bonds that should be equal, by as much as 6% for a soft centre in a narrow gap, and so a splitting of that size doesn't show a real distortion. A guest's move off its site may be false too. Orbitals are Kohn–Sham ones at the supercell's one k-point, which misses the band edges, and count from that functional's own valence-band top with no correction for the cell's charge, so they aren't transition levels. The nearest atoms needn't all be bonded.", "host_band_edges_on_r²SCAN's_structure_with_the_mean_potentials_aligned": {"r²SCAN": {"valence_band_top_eV": 0.0, "conduction_band_bottom_eV": 2.4}, "HSE06": {"valence_band_top_eV": -0.42, "conduction_band_bottom_eV": 2.62}}, "host_static_permittivity_in_r²SCAN_principal_values": [8.8, 8.8, 8.8], "r²SCAN": {"moments_and_shares": "within VASP's atomic spheres", "by_charge": {"+1": {"nearest_atoms_Å": {"S": [1.57, 3.38], "Zn": [2.05, 2.06]}, "largest_move_of_a_host_atom_Å": 0.7, "the_cell's_moment_μB": 2, "moment_on_the_guest_μB": 0.64, "highest_filled_orbital": {"eV": -0.42, "percent_on_the_guest": 14}, "lowest_empty_orbital": {"eV": 0.84, "percent_on_the_guest": 25}}, "0": {"nearest_atoms_Å": {"S": [1.66], "Zn": [1.95, 1.98, 3.3]}, "largest_move_of_a_host_atom_Å": 0.83, "the_cell's_moment_μB": 1, "moment_on_the_guest_μB": 0.48, "highest_filled_orbital": {"eV": 0.58, "percent_on_the_guest": 22}, "lowest_empty_orbital": {"eV": 1.51, "percent_on_the_guest": 54}}, "-1": {"nearest_atoms_Å": {"S": [1.67], "Zn": [1.88, 1.9, 3.27]}, "largest_move_of_a_host_atom_Å": 0.77, "the_cell's_moment_μB": 0, "highest_filled_orbital": {"eV": 1.48, "percent_on_the_guest": 55}, "lowest_empty_orbital": {"eV": 3.89, "percent_on_the_guest": 1}}}}, "HSE06": {"moments_and_shares": "Hirshfeld's and Voronoi's, in our DFT code", "by_charge": {"+1": {"nearest_atoms_Å": {"S": [1.56, 3.39], "Zn": [2.07, 2.09]}, "largest_move_of_a_host_atom_Å": 0.69, "the_cell's_moment_μB": 2, "moment_on_the_guest_μB": 0.79, "highest_filled_orbital": {"eV": -0.46, "percent_on_the_guest": 11}, "lowest_empty_orbital": {"eV": 1.66, "percent_on_the_guest": 23}}, "0": {"nearest_atoms_Å": {"S": [1.65], "Zn": [1.96, 1.99, 3.3]}, "largest_move_of_a_host_atom_Å": 0.84, "the_cell's_moment_μB": 1, "moment_on_the_guest_μB": 0.61, "highest_filled_orbital": {"eV": 0.54, "percent_on_the_guest": 20}, "lowest_empty_orbital": {"eV": 2.31, "percent_on_the_guest": 54}}, "-1": {"nearest_atoms_Å": {"S": [1.66], "Zn": [1.88, 1.9, 3.26]}, "largest_move_of_a_host_atom_Å": 0.78, "the_cell's_moment_μB": 0, "highest_filled_orbital": {"eV": 1.44, "percent_on_the_guest": 52}, "lowest_empty_orbital": {"eV": 4.57, "percent_on_the_guest": 0}}}}, "DD-RSH-CAM": {"moments_and_shares": "Hirshfeld's and Voronoi's, in our DFT code", "by_charge": {"+1": {"nearest_atoms_Å": {"S": [1.55, 3.39], "Zn": [2.08, 2.09]}, "largest_move_of_a_host_atom_Å": 0.68, "the_cell's_moment_μB": 2, "moment_on_the_guest_μB": 0.86, "highest_filled_orbital": {"eV": -0.5, "percent_on_the_guest": 6}, "lowest_empty_orbital": {"eV": 2.42, "percent_on_the_guest": 23}}, "0": {"nearest_atoms_Å": {"S": [1.65], "Zn": [1.96, 1.99, 3.3]}, "largest_move_of_a_host_atom_Å": 0.83, "the_cell's_moment_μB": 1, "moment_on_the_guest_μB": 0.67, "highest_filled_orbital": {"eV": 0.64, "percent_on_the_guest": 19}, "lowest_empty_orbital": {"eV": 3.28, "percent_on_the_guest": 55}}, "-1": {"nearest_atoms_Å": {"S": [1.66], "Zn": [1.88, 1.9, 3.27]}, "largest_move_of_a_host_atom_Å": 0.78, "the_cell's_moment_μB": 0, "highest_filled_orbital": {"eV": 1.53, "percent_on_the_guest": 52}, "lowest_empty_orbital": {"eV": 5.25, "percent_on_the_guest": 0}}, "-3": {"nearest_atoms_Å": {"Zn": [1.91, 1.91, 1.91, 1.91]}, "largest_move_of_a_host_atom_Å": 0.41, "the_cell's_moment_μB": 0, "highest_filled_orbital": {"eV": 1.47, "percent_on_the_guest": 42}, "lowest_empty_orbital": {"eV": 5.41, "percent_on_the_guest": 0}}}}}, "structure": {"host": {"relaxed_in": "r²SCAN", "relaxed_by": "our DFT code", "cell": {"a": 5.459}, "sites": [["Zn", "4e", 0.2564, 0.2564, 0.2564], ["Se", "1a", 0, 0, 0], ["S", "3c", 0, 0.5, 0.5]], "starting_structure": "an ordered model of a disordered alloy, made by putting other elements into a structure from the Materials Project or the Crystallography Open Database and relaxing it with the learned potential PET-OMat"}, "defect_in_r²SCAN": {"supercell_vectors_Å": [[-5.459, -5.459, 5.459], [-5.459, 5.459, 5.459], [-5.459, 0.0, -10.918]], "the_16_nearest_atoms_from_the_guest_by_charge_Å": {"+1": [["S", 0.03, 0.03, -1.57], ["Zn", -1.34, -1.34, 0.78], ["Zn", 1.34, 1.35, 0.8], ["S", -2.78, 0.03, 1.93], ["S", 2.77, -0.02, 1.96], ["S", -0.04, 2.79, 1.94], ["S", 0.0, -2.78, 1.95], ["Zn", 1.6, -1.57, -2.59], ["Zn", -1.57, 1.59, -2.64], ["Zn", 1.33, -1.36, 3.25], ["Zn", -1.36, 1.36, 3.25], ["Se", -2.61, -2.62, -0.87], ["Se", 2.63, 2.64, -0.82], ["Se", 2.7, -2.69, -0.82], ["Se", -2.7, 2.71, -0.89], ["Zn", -4.12, 1.26, 0.45]], "0": [["S", -0.27, -1.61, -0.27], ["Zn", 1.3, 0.66, 1.3], ["Zn", -1.27, 0.83, -1.27], ["Zn", 1.51, -2.58, -1.4], ["Zn", -1.39, -2.59, 1.52], ["S", 0.0, 1.91, 2.79], ["S", 2.8, 1.92, 0.02], ["S", 0.06, 1.95, -2.78], ["S", -2.78, 1.96, 0.06], ["Zn", 1.4, 3.23, -1.33], ["Zn", -1.34, 3.23, 1.4], ["Se", -2.63, -0.8, -2.63], ["Se", 2.68, -0.89, -2.64], ["Se", 2.66, -0.87, 2.67], ["Se", -2.62, -0.9, 2.71], ["Zn", -4.06, 0.44, 1.28]], "-1": [["S", -0.23, -1.64, -0.21], ["Zn", 1.25, 0.62, 1.26], ["Zn", -1.24, 0.77, -1.21], ["Zn", 1.43, -2.61, -1.36], ["Zn", -1.37, -2.61, 1.45], ["S", 0.02, 1.92, -2.79], ["S", 0.0, 1.89, 2.82], ["S", 2.81, 1.91, 0.03], ["S", -2.82, 1.93, 0.04], ["Zn", 1.39, 3.17, -1.34], ["Zn", -1.37, 3.16, 1.42], ["Se", -2.63, -0.86, -2.61], ["Se", 2.63, -0.91, 2.65], ["Se", 2.65, -0.95, -2.63], ["Se", -2.63, -0.96, 2.69], ["Zn", 1.21, 0.39, -4.08]]}}}, "notes": {"on all the methods": ["Charges from +3 to −3 were calculated, in a supercell of 48 atoms whose images lie 9.5 Å apart. There, at one mean-value k-point, away from Γ, VASP relaxed 218 defect structures with PBEsol, and then, with r²SCAN, the best at each charge that the defect held. A relaxation stops, often at its first step in the second functional, once it is predicted to gain under 4 meV more in the first or 8 meV in the second (16 after its first step), and that gain is counted. One that runs out of steps may have up to 50 meV left. The size correction (after Kumagai and Oba) uses a static permittivity of 8.8. Of the structures in PBEsol, 144 began from random places, at charges of +2, +1, 0, −1, −2 and −3, and 18 of these came to no usable end. An earlier best structure at each such charge was also relaxed further in PBEsol, towards a tolerance of 0.2 meV. Where PBEsol left other forms near the best there, the lowest few were relaxed in r²SCAN too. Last, ten in PBEsol began from the best structure of a nearby charge. That stage, with its finds carried to nearby charges, lowered the first supercell's own state by 0.24 eV at +1.", "Only its likeliest places and some random ones were calculated, so a lower one may have been missed.", "A guest that takes a host atom's site, and leaves that atom between the others, can count as this defect too, but the search often misses such forms. The values aren't compared with those of the two as separate defects, which may cost less.", "Only the nearest neighbours are listed, so longer bonds may be left out.", "Every value leaves out spin–orbit coupling, which in r²SCAN narrows the host's gap by 0.05 eV (2%).", "The host was relaxed with its symmetry kept. On a coarser k-mesh that both codes took, VASP's gap with the supercell's PAW files differs from our DFT code's in HSE06 by −0.020 eV (−0.7%), and in DD-RSH-CAM by −0.018 eV (−0.5%).", "DD-RSH-CAM's share of exact exchange comes from the electronic permittivity in r²SCAN, and wasn't made self-consistent. Fitted to the screening in the random-phase approximation on r²SCAN's bands, its inverse range is 1.28 Å⁻¹.", "The search can still miss a lower structure. In 91 settled defects of a random sample, twelve further random starting structures at each charge that they held lowered the least energy at some Fermi level by over 0.1 eV in 11, in r²SCAN's first supercell. The median of those falls was 0.4 eV (17% of the gap), and the largest 1.9 eV. Counting unstable charges too, 27 of 424 states fell by over 0.1 eV. This record's search had one more round than was tested there, and how often that still misses a structure wasn't measured.", "At a charge of +1, the search's last stage replaced its earlier state, for a gain of under 0.5 eV. That earlier state could still be the lower in a larger supercell or a hybrid.", "To scale any error here, 0.1 eV is 3.3% of this crystal's gap in HSE06. The tests and other runs of ours that the methods' notes cite mostly used earlier builds of the programs."], "on r²SCAN": ["Aligned by the mean electrostatic potential, HSE06's valence-band top lies 0.42 eV below r²SCAN's, and its conduction-band bottom 0.21 eV above r²SCAN's, whose gap is 2.40 eV with the supercell's settings. Unless it is said below, a deep level stays put while those edges move, so its depth changes by that edge's shift.", "With r²SCAN, VASP also relaxed the states that are stable or nearly so in a larger supercell, of 96 atoms whose images lie 13.4 Å apart, and corrected them likewise. That changed their energies by −0.02 eV at +1, +0.02 eV at 0, +0.07 eV at −1, −0.05 eV at −2 and −0.08 eV at −3. The results include those changes, while the structures and the relaxation that follows a capture are the first cell's. Any other charge takes the change of the nearest one that was repeated. Counting from the valence-band top, the first cell alone gave (+1/0) at 0.97 eV; (0/−1) at 2.04 eV.", "At a charge of −1, it has 1 S at 1.67 Å and 2 Zn at 1.89 Å, and one S atom has moved 0.8 Å away from it. At a charge of 0, with one unpaired electron and 70% of the atoms' spin on one N, it has 1 S at 1.66 Å and 2 Zn at 1.95 to 1.98 Å, and one S atom has moved 0.8 Å away from it. At a charge of +1, with two unpaired electrons and 76% of the atoms' spin on one N and one S, it has 1 S at 1.57 Å.", "At a charge of −3 it or the atoms near it can rearrange, but the best such structure that was found misses being stable by 0.09 eV where it comes nearest: it has 4 Zn at 1.93 Å.", "Of that relaxation, 0.13 eV is the correction for the cell's size, mostly for the ions' polarisation beyond it. The motion and its forces are only those within the cell. By the forces that set off that motion, the phonons' mean energy is 64 meV. That makes the band 0.44 eV wide at half its height in the cold, and 0.47 eV at 300 K. The two states' parabolas cross 1.0 eV up, which is the classical barrier to capture without light. Any error in HSE06's gap passes into these energies. Stiff modes rule the phonons' mean energy, and far softer ones the atoms' motion, so that Huang–Rhys factor can't be trusted. In our tests of an earlier version of this method in GaN, emission peaks were 0.15 to 0.9 eV too low, or 4 to 26% of its gap.", "N₂ is taken as no richer than at 1000 K and 1 bar, and all else is at 0 K.", "The size correction reaches 1.7 eV in the first supercell, so the energy at a charge of +3 and −3 is less sure. HSE06 often makes so wide a gap too narrow, by a few tenths of an eV or, in the widest, by over 2 eV, so levels may lie further from one edge or both than is given, and one just inside the true gap may be missed. The edges' error also passes into the formation energies of charged states, and of those with a shallow or localised carrier.", "The chemical potentials rest on energies at 0 K in r²SCAN, by our DFT code, of the elements, the host and any competing phases, each relaxed within its symmetry and searched for lower magnetic states in small cells. Those phases were picked from lists of known and predicted crystals by earlier calculations and learned potentials' estimates, so one may have been missed. Unmeasured cells that seem to be only the host with a little of the guest weren't counted."], "on HSE06": ["Our DFT code then relaxed the perfect cell and eight of the defect's structures in HSE06, on the same lattice. The perfect cell's atoms moved by up to 0.01 Å, which gained 0.00 eV, and the defect's structures were given the same moves beforehand. The valence-band top and the gap of 3.03 eV are HSE06's by our DFT code for the crystal's own cell, whose atoms were relaxed likewise, but on a k-mesh and with its symmetry kept. That hardly changed the gap.", "At each structure's end our DFT code searched for a lower electronic state, with the net spin free. The atoms were held in that search, so it can miss a state that is lower only once they have moved. For the states that count it found none more than 0.03 eV lower.", "At a charge of +3 the defect was also relaxed from the structure and spin that it has in DD-RSH-CAM, which gave no clearly lower state that it holds tightly.", "With r²SCAN, VASP also relaxed the states that are stable or nearly so in a larger supercell, of 96 atoms whose images lie 13.4 Å apart, and corrected them likewise. That changed their energies by −0.02 eV at +1, +0.02 eV at 0, +0.07 eV at −1, −0.05 eV at −2 and −0.08 eV at −3. HSE06 wasn't run in that cell, and its energies at those charges are given the same changes. Any other charge takes the change of the nearest one that was repeated.", "As the Fermi level rises through the gap, the defect's charge goes from +1 to 0, then −1. (+1/0) lies 0.95 eV above the valence-band top and 2.09 eV below the conduction-band bottom. (0/−1) lies 2.09 eV above the valence-band top and 0.95 eV below the conduction-band bottom.", "Counting from the valence-band top, the study from r²SCAN's energies, in the same gap, has (+1/0) at 1.01 eV; (0/−1) at 2.09 eV.", "At a charge of −1, it has 1 S at 1.66 Å and 2 Zn at 1.89 Å, and one S atom has moved 0.8 Å away from it. At a charge of 0, with one unpaired electron and 61% of the atoms' spin on one N, it has 1 S at 1.65 Å and 2 Zn at 1.96 to 1.99 Å, and one S atom has moved 0.8 Å away from it. At a charge of +1, with two unpaired electrons and 77% of the atoms' spin on one N and one S, it has 1 S at 1.56 Å.", "At a charge of −3 it can rearrange, but the best such structure that was found misses being stable by 0.26 eV where it comes nearest: it has 4 Zn at 1.92 Å.", "The defect's own relaxation in HSE06 gained 0.32 eV at +3, 0.08 eV at +2, 0.03 eV at +1, 0.01 eV at 0, 0.01 eV at −1, 0.02 eV at −2 and 0.02 eV at −3.", "At a charge of +1 the defect can capture an electron from the conduction-band bottom, which frees 2.09 eV. The atoms then move, by 4.0 amu^½ Å in mass-weighted distance, and give 0.67 eV to phonons, so the emission peaks at 1.42 eV. Of that relaxation, 0.13 eV is the correction for the cell's size, mostly for the ions' polarisation beyond it. The motion and its forces are only those within the cell. By the forces that set off that motion, the phonons' mean energy is 69 meV. That makes the band 0.51 eV wide at half its height in the cold, and 0.54 eV at 300 K. The two states' parabolas cross 0.75 eV up, which is the classical barrier to capture without light. Any error in HSE06's gap passes into these energies. Stiff modes rule the phonons' mean energy, and far softer ones the atoms' motion, so that Huang–Rhys factor can't be trusted. This hybrid's light, as it's calculated here, wasn't checked against measurement.", "HSE06 often makes so wide a gap too narrow, by a few tenths of an eV or, in the widest, by over 2 eV, so levels may lie further from one edge or both than is given, and one just inside the true gap may be missed.", "The search can miss holes that are trapped on separate anions, and the hybrid was given a further start for them only where its notes say so, on one choice of atoms. So a state with several holes may lie lower than any here, by some tenths of an eV or more, which would move or add levels on the valence band's side."], "on DD-RSH-CAM": ["Our DFT code then relaxed the perfect cell and seven of the defect's structures in DD-RSH-CAM, on the same lattice. The perfect cell's atoms moved by up to 0.01 Å, which gained 0.00 eV, and the defect's structures were given the same moves beforehand. The valence-band top and the gap of 3.71 eV are DD-RSH-CAM's by our DFT code for the crystal's own cell, whose atoms were relaxed likewise, but on a k-mesh and with its symmetry kept. That widened the gap by 0.01 eV. DD-RSH-CAM's share of exact exchange falls from 100% at short range to 18% at long range, which is the inverse of the crystal's electronic permittivity, and is half way between at 0.4 Å.", "At each structure's end our DFT code searched for a lower electronic state, with the net spin free. The atoms were held in that search, so it can miss a state that is lower only once they have moved. For the states that count it found none more than 0.03 eV lower.", "With r²SCAN, VASP also relaxed the states that are stable or nearly so in a larger supercell, of 96 atoms whose images lie 13.4 Å apart, and corrected them likewise. That changed their energies by −0.02 eV at +1, +0.02 eV at 0, +0.07 eV at −1, −0.05 eV at −2 and −0.08 eV at −3. DD-RSH-CAM wasn't run in that cell, and its energies at those charges are given the same changes. Any other charge takes the change of the nearest one that was repeated.", "As the Fermi level rises through the gap, the defect's charge goes from +1 to 0, then −1, then −3. (+1/0) lies 1.37 eV above the valence-band top and 2.34 eV below the conduction-band bottom. (0/−1) lies 2.66 eV above the valence-band top and 1.05 eV below the conduction-band bottom. (−1/−3) lies 3.59 eV above the valence-band top and 0.12 eV below the conduction-band bottom. It takes more than one electron at once, but there the charge −2 lies 0.06 eV higher, so near that a negative U isn't shown.", "Counting from the valence-band top, the study from r²SCAN's energies, in HSE06's gap of 3.0 eV, has (+1/0) at 1.01 eV; (0/−1) at 2.09 eV.", "At a charge of −3, it has 4 Zn at 1.91 Å. At a charge of −1, it has 1 S at 1.66 Å and 2 Zn at 1.89 Å, and one S atom has moved 0.8 Å away from it. At a charge of 0, with one unpaired electron and 66% of the atoms' spin on one N, it has 1 S at 1.65 Å and 2 Zn at 1.96 to 1.99 Å, and one S atom has moved 0.8 Å away from it. At a charge of +1, with two unpaired electrons and 80% of the atoms' spin on one N and one S, it has 1 S at 1.55 Å.", "At a charge of +3 it can rearrange, but the best such structure that was found misses being stable by 0.48 eV where it comes nearest: it has 1 S at 1.44 Å, and one S atom has moved 1.5 Å away from it.", "The defect's own relaxation in DD-RSH-CAM gained 0.19 eV at +3, 0.13 eV at +2, 0.04 eV at +1, 0.01 eV at 0, 0.02 eV at −1, 0.03 eV at −2 and 0.03 eV at −3.", "At a charge of +1 the defect can capture an electron from the conduction-band bottom, which frees 2.34 eV. The atoms then move, by 4.2 amu^½ Å in mass-weighted distance, and give 0.74 eV to phonons, so the emission peaks at 1.59 eV. Of that relaxation, 0.13 eV is the correction for the cell's size, mostly for the ions' polarisation beyond it. The motion and its forces are only those within the cell. By the forces that set off that motion, the phonons' mean energy is 72 meV. That makes the band 0.54 eV wide at half its height in the cold, and 0.58 eV at 300 K. The two states' parabolas cross 0.86 eV up, which is the classical barrier to capture without light. Any error in DD-RSH-CAM's gap passes into these energies. Stiff modes rule the phonons' mean energy, and far softer ones the atoms' motion, so that Huang–Rhys factor can't be trusted. This hybrid's light, as it's calculated here, wasn't checked against measurement.", "That near the conduction-band bottom, and at so high a charge, (−1/−3) may not lie in the gap at all, given the error of the correction for the cell's size.", "The search can miss holes that are trapped on separate anions, and the hybrid was given a further start for them only where its notes say so, on one choice of atoms. So a state with several holes may lie lower than any here, by some tenths of an eV or more, which would move or add levels on the valence band's side."]}, "run_times": ["HSE06 single point, with a search for lower states, in our DFT code, 2 runs (48 to 49 atoms): 259 to 1,466 s each on 8 vCPUs (Intel Xeon).", "HSE06 relaxation, with a search for lower states, in our DFT code, 10 runs (48 to 49 atoms): 380 to 1,944 s each on 8 vCPUs (AMD EPYC, Intel Xeon).", "HSE06 band edges of the host in our DFT code, 2 runs (8 atoms): 12 to 24 s each on 16 vCPUs (AMD EPYC, Intel Xeon).", "HSE06 relaxation of the host's own cell in our DFT code (8 atoms): 12 s on 8 vCPUs (AMD EPYC).", "DD-RSH-CAM single point, with a search for lower states, in our DFT code, 2 runs (48 to 49 atoms): 411 to 1,362 s each on 8 vCPUs (Intel Xeon).", "DD-RSH-CAM relaxation, with a search for lower states, in our DFT code, 9 runs (48 to 49 atoms): 292 to 2,594 s each on 8 vCPUs (AMD EPYC, Intel Xeon).", "DD-RSH-CAM band edges of the host in our DFT code, 2 runs (8 atoms): 18 to 31 s each on 16 vCPUs (AMD EPYC, Intel Xeon).", "DD-RSH-CAM relaxation of the host's own cell in our DFT code (8 atoms): 11 s on 8 vCPUs (AMD EPYC).", "HSE06 single point of a reference in our DFT code (2 atoms): 8 s on 8 vCPUs (AMD EPYC).", "r²SCAN single point, with a search for lower states, in our DFT code, 4 runs (48 to 49 atoms): 32 to 182 s each on 8 vCPUs (AMD EPYC, Intel Xeon).", "r²SCAN single point of a reference in our DFT code (2 atoms): 3 s on 8 vCPUs (AMD EPYC).", "G₀W₀ of the host in our DFT code (8 atoms): 8 s on 16 vCPUs (AMD EPYC).", "G₀W₀ of a doped supercell in our DFT code (49 atoms): 116 s on 16 vCPUs (AMD EPYC)."]}